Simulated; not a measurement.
{"formula": "CuPtRhS4", "space_group": "Imma", "property": "Seebeck coefficient against doping and temperature", "of": {"carriers": "electrons"}, "method": {"name": "Boltzmann equation at a constant relaxation time, on r²SCAN's bands with spin–orbit coupling", "program": "The DFT code and BoltzTraP2 26.3.1", "known_error": "In our tests on 18 doped crystals with gaps under 1 eV in r²SCAN, it missed 76 measured coefficients by 24 μV/K in the median, and nine in ten by under 100."}, "notes": ["BoltzTraP2 interpolated the bands from 382 k-points that symmetry leaves distinct, and misses further points near the edges by about 1 meV.", "Each mass is that of one parabolic band with as many electrons and the same conductivity or Seebeck coefficient. Those are of the electrons alone, and count the undoped crystal's own among them.", "The values without an axis are for grains of all orientations side by side.", "While one sign of carrier conducts, the coefficient depends on how the relaxation time changes with energy, and not on its length. The second set of values has scattering in proportion to the density of states, which in doped crystals missed measurements by more, nearly always falling short, and sometimes had the wrong sign.", "The highest power factor is sought among the dopings of 10¹⁷ to 10²¹ per cm³ that give the coefficient the carriers' own sign, and leave the Fermi level within 0.5 eV of the gap.", "Doping only moves the Fermi level in the static crystal's bands, which is crude at 10²¹ per cm³. Phonon drag and polarons are left out, and whether the crystal can be so doped or so heated isn't calculated.", "The remaining notes are on the crystal's structure and ground state.", "r²SCAN puts Cu's and Ag's filled d levels too high, so such a compound's gap is typically 0.6 to 1.1 eV too narrow, and can close."], "caution": "Some of these results are doubtful; see the notes after them.", "values": {"net_doping_per_cm3": [1e+18, 1e+19, 1e+20, 1e+21], "seebeck_coefficient_microvolt_per_K": {"300 K": [-535, -338, -159, -56], "600 K": [-545, -442, -253, -103], "900 K": [-328, -376, -308, -140]}, "seebeck_coefficient_with_scattering_by_density_of_states_microvolt_per_K": {"300 K": [-468, -274, -106, -19], "600 K": [-537, -370, -183, -48], "900 K": [-394, -373, -236, -80]}, "seebeck_coefficient_by_axis_microvolt_per_K": {"a": {"300 K": [-535, -339, -160, -54], "600 K": [-514, -439, -251, -102], "900 K": [-278, -347, -305, -139]}, "b": {"300 K": [-531, -335, -156, -58], "600 K": [-561, -441, -253, -106], "900 K": [-361, -395, -310, -143]}, "c": {"300 K": [-538, -342, -163, -57], "600 K": [-563, -444, -255, -102], "900 K": [-351, -389, -308, -138]}}, "conductivity_over_relaxation_time_1e18_per_ohm_m_s": {"300 K": [0.055, 0.55, 5.2, 41], "600 K": [0.067, 0.48, 4.6, 39], "900 K": [0.59, 0.79, 4.2, 36]}, "conductivity_over_relaxation_time_by_axis_1e18_per_ohm_m_s": {"a": {"300 K": [0.057, 0.57, 5.4, 42], "600 K": [0.071, 0.5, 4.8, 40], "900 K": [0.64, 0.84, 4.3, 37]}, "b": {"300 K": [0.06, 0.6, 5.5, 44], "600 K": [0.071, 0.51, 4.9, 42], "900 K": [0.61, 0.84, 4.5, 39]}, "c": {"300 K": [0.048, 0.48, 4.6, 38], "600 K": [0.06, 0.43, 4.2, 36], "900 K": [0.52, 0.71, 3.8, 33]}}, "undoped_seebeck_coefficient_microvolt_per_K": {"600 K": -434, "900 K": -319}, "undoped_seebeck_coefficient_with_scattering_by_density_of_states_microvolt_per_K": {"600 K": -580, "900 K": -396}, "undoped_seebeck_coefficient_by_axis_microvolt_per_K": {"a": {"600 K": -348, "900 K": -266}, "b": {"600 K": -485, "900 K": -354}, "c": {"600 K": -484, "900 K": -343}}, "undoped_conductivity_over_relaxation_time_1e18_per_ohm_m_s": {"600 K": 0.039, "900 K": 0.57}, "undoped_conductivity_over_relaxation_time_by_axis_1e18_per_ohm_m_s": {"a": {"600 K": 0.043, "900 K": 0.62}, "b": {"600 K": 0.039, "900 K": 0.59}, "c": {"600 K": 0.033, "900 K": 0.5}}, "undoped_carriers_of_each_sign_per_cm3": {"600 K": 6.8e+17, "900 K": 1.1e+19}, "fermi_level_above_the_conduction_band_bottom_eV": {"300 K": [-0.09, -0.03, 0.05, 0.21], "600 K": [-0.23, -0.13, 0.0, 0.19], "900 K": [-0.24, -0.21, -0.07, 0.17]}, "conductivity_mass_in_electron_masses": {"300 K": [0.51, 0.51, 0.55, 0.68], "600 K": [0.59, 0.59, 0.61, 0.72], "900 K": [0.67, 0.67, 0.68, 0.77]}, "seebeck_mass_in_electron_masses": {"300 K": [1.4, 1.4, 1.4, 1.9], "600 K": [1.6, 1.6, 1.6, 1.9], "900 K": [1.7, 1.7, 1.7, 1.8]}, "highest_power_factor_over_relaxation_time_1e10_W_per_m_K2_s": {"300 K": 14, "600 K": 43, "900 K": 72}, "doping_at_that_power_factor_per_cm3": {"300 K": 2e+20, "600 K": 7e+20, "900 K": 9e+20}, "seebeck_coefficient_at_that_power_factor_microvolt_per_K": {"300 K": -114, "600 K": -124, "900 K": -148}, "gap_of_these_bands_eV": 0.69}, "structure": {"cell": {"a": 6.953, "b": 7.032, "c": 9.889}, "sites": [["Cu", "4e", 0, 0.25, 0.6298], ["Pt", "4a", 0, 0, 0], ["Rh", "4c", 0.25, 0.25, 0.25], ["S", "8h", 0, 0.021, 0.2415], ["S", "8i", 0.2326, 0.25, 0.0107]], "relaxed_in": "r²SCAN", "starting_structure": "a calculated one from the Alexandria database"}, "ground_state": {"method": "r²SCAN", "program": "dft", "energy_above_hull_meV_per_atom": 0, "magnetic_order": "none"}, "notes_on_the_results": {"notes": ["The undoped crystal's own electrons and holes change the coefficient by 10 μV/K or more up to 10¹⁸ per cm³ at 600 K and up to 10¹⁹ at 900 K, and the second set's often at heavier doping and lower temperature too. Those values hang on the gap, and on giving electrons and holes the same relaxation time. r²SCAN usually makes a gap too narrow. HSE06 gives these bands a gap of 1.32 eV.", "The bands have a gap of 0.69 eV, against a gap of 0.66 eV without spin–orbit coupling.", "Within 0.3 eV of their bottom, the conduction bands have minima at the zone-boundary point k = (0, 0, 1) (one valley), at a point near k = (0.5, 0.42, 0) (4 valleys, 0.01 eV higher) and at the zone-boundary point k = (0, 0, 1) (one valley, 0.17 eV higher). Here k is in the reciprocal axes of the conventional cell. Valleys with a barrier of under 15 meV between them count as one.", "The undoped values hang on the gap, and the coefficient above all on the assumption that electrons and holes have the same relaxation time. At 300 K the gap is too wide for the sums to give them."]}, "run_times": {"this_property": ["r²SCAN+SOC single point with band energies, 5 runs (14 atoms, 72 k-points): from 12 s (bands at 38 k-points) to 93 s (bands at 122 k-points) on 16 vCPUs, summing to 3.5 min.", "BoltzTraP2, band interpolation and Boltzmann transport (14 atoms, 14 bands, 382 irreducible k-points): 16 s on 4 vCPUs (AMD EPYC).", "BoltzTraP2, band interpolation and search for valleys (14 atoms, 14 bands, 382 irreducible k-points): 12 s on 4 vCPUs (AMD EPYC).", "Together these used 58 vCPU-minutes."]}}